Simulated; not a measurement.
{"formula": "Si", "space_group": "Fd-3m", "property": "a dopant's or impurity's charge states, levels and formation energy", "of": {"defect": "interstitial Cl"}, "series": ["Guests between the atoms in Si (Fd-3m)", "Cl between the atoms in different crystals"], "results": {"r²SCAN": {"method": {"name": "r²SCAN supercell at one k-point, searched from several starting structures in PBEsol, corrected for its size, and set against HSE06's band edges, with the energies of the states that are stable or nearly so from a larger supercell of 128 atoms at four k-points", "program": "VASP 6.6.1 for the supercells and the alignment of the band edges, and our DFT code for the host's permittivities, gap in HSE06 and competing phases, with our own scripts for the search, the relaxations and the size correction", "known_error": "As it's run here, against 10 measured levels of interstitials (all in Si or Ge), this method was 0.08 eV off on average, or 7% of the gap (18% at worst), where guessing mid-gap is 27% off. Any that it didn't find in the gap (2) count as at its edge. That passed our mark. The tests of the method as it's run here weren't blind: the calculation, and our rules for which values count, were refined after results on those cases had been seen, though nothing was fitted to them. Formation energies were checked only for 8 interstitial 3d metals in Si, and were 0.43 eV (16%) from measured ones on average, and mostly too low.", "formation_energies": "They are VASP's, all lowered by 0.03 eV, which is our DFT code's difference from it on single points at a charge of +1, each with its own elements. That is because VASP's PAW files here are lighter."}, "values": {"host_band_gap_in_HSE06_eV": 1.14, "stable_charges": [1, 0], "transition_levels": [{"charges": "+1/0", "rests_on": "a hydrogen-like model with r²SCAN's band mass", "above_valence_band_eV": 1.11, "below_conduction_band_eV": 0.03, "kind": "shallow donor"}], "formation_energy_with_fermi_level_at_valence_band_top_eV": {"+1": 3.31, "0": 4.43}, "formation_energy_with_fermi_level_in_mid_gap_eV": 3.89, "growth_for_these_energies": {"favours_the_defect": "most", "chemical_potentials_from_elements_at_0_K_eV": {"Cl": -1.8}, "in_equilibrium_with": ["solid SiCl₄ from the Materials Project"]}}, "bader_charges": {"method": "Bader's partition of r²SCAN's density in our DFT code, on VASP's structures and spins, in units of e. They are usually much smaller than formal charges.", "doubt": "For this defect, or for many in silicon, our DFT code warned of the partition, or left some electrons in basins without a nucleus. So all these charges may be far off.", "by_the_cell's_charge": {"+1": {"guest": -0.93, "nearest_neighbours": [{"element": "Si", "count": 2, "mean_charge": -0.13, "in_the_perfect_crystal": 0.0}]}}}, "second_code": {"method": "Our DFT code repeated the stable states in r²SCAN as single points on VASP's structures and spins, with its own PAW files and its own energies of the elements. It then searched each for a lower electronic state, with the spin free and the atoms held. The structures, the band edges, any change in a larger supercell and any hydrogen-like estimate are taken from the first calculation, so those aren't checked.", "formation_energy_from_the_elements_in_mid_gap": {"VASP_eV": 2.11, "dft_eV": 2.08, "difference_as_percent": -1.2}, "search_by_charge": {"+1": "It found no state more than 0.05 eV lower."}}}, "HSE06": {"method": {"name": "HSE06 supercell at one k-point, with the atoms relaxed from where r²SCAN left them after a search in PBEsol, and corrected for its size, with r²SCAN's changes of energy in a larger supercell of 128 atoms at four k-points", "program": "Our DFT code, after the semilocal runs in VASP 6.6.1, with our own scripts for the search, the relaxations and the size correction", "known_error": "As it's run here, against 9 measured levels of interstitials (all in Si or Ge), this method was 0.13 eV off on average, or 12% of the gap (28% at worst), where guessing mid-gap is 26% off. Any that it didn't find in the gap (2) count as at its edge. That missed our pass mark, since it lacked over a fifth of the levels. It gave no value for 1 more. The tests of the method as it's run here weren't blind: the calculation, and our rules for which values count, were refined after results on those cases had been seen, though nothing was fitted to them."}, "values": {"host_band_gap_eV": 1.14, "stable_charges": [1, 0], "transition_levels": [{"charges": "+1/0", "rests_on": "a hydrogen-like model with r²SCAN's band mass", "above_valence_band_eV": 1.11, "below_conduction_band_eV": 0.03, "kind": "shallow donor"}]}}, "DD-RSH-CAM": {"method": {"name": "DD-RSH-CAM supercell at one k-point, with the atoms relaxed from where r²SCAN left them after a search in PBEsol, and corrected for its size, with r²SCAN's changes of energy in a larger supercell of 128 atoms at four k-points", "program": "Our DFT code, after the semilocal runs in VASP 6.6.1, with our own scripts for the search, the relaxations and the size correction", "known_error": "As it's run here, against 9 measured levels of interstitials (all in Si or Ge), this method was 0.23 eV off on average, or 20% of the gap (54% at worst), and mostly too high, where guessing mid-gap is 26% off. Any that it didn't find in the gap (2) count as at its edge. That missed our pass mark, since it lacked over a fifth of the levels. It gave no value for 1 more. The tests of the method as it's run here weren't blind: the calculation, and our rules for which values count, were refined after results on those cases had been seen, though nothing was fitted to them."}, "values": {"host_band_gap_eV": 1.09, "stable_charges": [1, 0], "transition_levels": [{"charges": "+1/0", "rests_on": "a hydrogen-like model with r²SCAN's band mass", "above_valence_band_eV": 1.06, "below_conduction_band_eV": 0.03, "kind": "shallow donor"}]}}}, "agreement": "The functionals r²SCAN, HSE06 and DD-RSH-CAM agree that this defect can turn positive (a donor level), and that it is stable at a charge of +1 and 0. A level counts here however deep it is, and needn't dope the crystal. The one level that can be compared is (+1/0): r²SCAN, HSE06 and DD-RSH-CAM make it shallow by the same hydrogen-like model, and differ by under 1% of the gap. These results aren't independent: the hybrids start from r²SCAN's structures and spins, or from each other's, and try no other charge, and r²SCAN takes HSE06's band edges.", "formation_energy_from_the_elements_in_mid_gap": {"about": "The guest comes from its element at 0 K, and any atom that it replaces returns to its own, so no compound limits their chemical potentials. The Fermi level is in the middle of HSE06's gap, and each method has its own lowest charge there. The elements have r²SCAN's structures and magnetic orders in each method, but for weak moments and moves worth under 0.05 eV, and any change that r²SCAN found in a larger supercell is added in each. Unless it's noted otherwise, the r²SCAN and rev-vdW-DF2 values are VASP's, shifted by our DFT code's difference from it on single points in r²SCAN. The HSE06 value comes from the same code and supercells as its levels, with no dispersion forces. The rev-vdW-DF2 value comes from single points in VASP on r²SCAN's structures and spins, at each charge within 0.5 eV of the lowest in r²SCAN. HSE06's and rev-vdW-DF2's formation energies haven't been checked against measurements.", "r²SCAN": {"program": "VASP, shifted towards our DFT code", "charge": 1, "energy_eV": 2.08}, "HSE06": {"program": "our DFT code", "charge": 1, "energy_eV": 2.18, "by_charge_with_fermi_level_at_valence_band_top_eV": {"+1": 1.61}}, "rev-vdW-DF2": {"program": "VASP, shifted towards our DFT code", "charge": 1, "energy_eV": 1.79}, "agreement": {"on_the_sign": "they agree", "spread_eV": 0.39, "spread_as_percent_of_the_mean_size": 19}}, "explaining_quantities": {"about": "These are for the first supercell, and the charges that came out stable, except those whose energy is only an estimate. Each functional relaxes from the last one's structure, and stops once it's predicted to gain under 8 meV more (16 in r²SCAN, after its first step), so distances may be a few hundredths of an Å off its own minimum, or still the last one's. One k-point can split bonds that should be equal, by as much as 6% for a soft centre in a narrow gap, and so a splitting of that size doesn't show a real distortion. A guest's move off its site may be false too. Orbitals are Kohn–Sham ones at the supercell's one k-point, which misses the band edges, and count from that functional's own valence-band top with no correction for the cell's charge, so they aren't transition levels. The nearest atoms needn't all be bonded.", "host_band_edges_on_r²SCAN's_structure_with_the_mean_potentials_aligned": {"r²SCAN": {"valence_band_top_eV": 0.0, "conduction_band_bottom_eV": 0.79}, "HSE06": {"valence_band_top_eV": -0.26, "conduction_band_bottom_eV": 0.88}}, "host_static_permittivity_in_r²SCAN_principal_values": [11.7, 11.7, 11.7], "r²SCAN": {"moments_and_shares": "within VASP's atomic spheres", "by_charge": {"+1": {"nearest_atoms_Å": {"Si": [2.11, 2.19, 2.69, 2.97]}, "largest_move_of_a_host_atom_Å": 0.76, "the_cell's_moment_μB": 0, "highest_filled_orbital": {"eV": -0.3, "percent_on_the_guest": 1}, "lowest_empty_orbital": {"eV": 1.23, "percent_on_the_guest": 1}}}}, "HSE06": {"moments_and_shares": "Hirshfeld's and Voronoi's, in our DFT code", "by_charge": {"+1": {"nearest_atoms_Å": {"Si": [2.1, 2.18, 2.7, 2.97]}, "largest_move_of_a_host_atom_Å": 0.76, "the_cell's_moment_μB": 0, "highest_filled_orbital": {"eV": -0.37, "percent_on_the_guest": 1}, "lowest_empty_orbital": {"eV": 1.62, "percent_on_the_guest": 1}}}}, "DD-RSH-CAM": {"moments_and_shares": "Hirshfeld's and Voronoi's, in our DFT code", "by_charge": {"+1": {"nearest_atoms_Å": {"Si": [2.1, 2.18, 2.7, 2.97]}, "largest_move_of_a_host_atom_Å": 0.76, "the_cell's_moment_μB": 0, "highest_filled_orbital": {"eV": -0.35, "percent_on_the_guest": 1}, "lowest_empty_orbital": {"eV": 1.56, "percent_on_the_guest": 1}}}}}, "structure": {"host": {"relaxed_in": "r²SCAN", "relaxed_by": "our DFT code", "origin_choice": 2, "cell": {"a": 5.444}, "sites": [["Si", "8a", 0.125, 0.125, 0.125]], "starting_structure": "a measured one from the Crystallography Open Database"}, "defect_in_r²SCAN": {"supercell_vectors_Å": [[8.167, -8.167, 0.0], [8.167, 0.0, 8.167], [0.0, -8.167, 8.167]], "the_16_nearest_atoms_from_the_guest_by_charge_Å": {"+1": [["Si", -0.72, 0.72, 1.85], ["Si", 1.53, -1.54, -0.28], ["Si", -1.9, 1.9, 0.14], ["Si", 2.6, 0.24, -1.41], ["Si", -0.24, -2.61, -1.41], ["Si", -1.61, -1.06, -2.58], ["Si", 1.07, 1.61, -2.59], ["Si", -0.32, 3.01, -1.25], ["Si", -3.02, 0.31, -1.25], ["Si", -1.71, -1.1, 2.84], ["Si", 1.1, 1.71, 2.84], ["Si", 2.42, -2.43, 1.59], ["Si", -0.28, 0.28, -3.99], ["Si", 2.42, 3.01, 1.39], ["Si", -3.01, -2.42, 1.4], ["Si", 3.8, 1.62, 0.07]]}}}, "notes": {"on all the methods": ["Charges from +1 to −1 were calculated, in a supercell of 54 atoms whose images lie 11.5 Å apart. There, at one mean-value k-point, away from Γ, VASP relaxed 23 defect structures with PBEsol, and then, with r²SCAN, the best at each charge that the defect held. A relaxation stops, often at its first step in the second functional, once it is predicted to gain under 4 meV more in the first or 8 meV in the second (16 after its first step), and that gain is counted. One that runs out of steps may have up to 50 meV left. The size correction (after Kumagai and Oba) uses a static permittivity of 11.7. Of the structures in PBEsol, 12 began from random places, at a charge of +1. Where PBEsol left other forms near the best there, the lowest few were relaxed in r²SCAN too. Last, two in PBEsol began from the best structure of a nearby charge. That stage found no clearly lower state that is counted. Since the first supercell's size can decide between close structures, two more of them, at a charge of +1, were relaxed in r²SCAN in a larger one too. No clearly lower state came of that.", "Only its likeliest places and some random ones were calculated, so a lower one may have been missed.", "A guest that takes a host atom's site, and leaves that atom between the others, can count as this defect too, but the search often misses such forms. The values aren't compared with those of the two as separate defects, which may cost less.", "Only the nearest neighbours are listed, so longer bonds may be left out.", "Every value leaves out spin–orbit coupling, which in r²SCAN narrows the host's gap by 0.02 eV (2%).", "The host was relaxed with its symmetry kept. On a coarser k-mesh that both codes took, VASP's gap with the supercell's PAW files differs from our DFT code's in HSE06 by +0.010 eV (+0.9%), and in DD-RSH-CAM by +0.034 eV (+3.1%).", "DD-RSH-CAM's share of exact exchange comes from the electronic permittivity in r²SCAN, and wasn't made self-consistent. Fitted to the screening in the random-phase approximation on r²SCAN's bands, its inverse range is 1.23 Å⁻¹.", "The search can still miss a lower structure. In 91 settled defects of a random sample, twelve further random starting structures at each charge that they held lowered the least energy at some Fermi level by over 0.1 eV in 11, in r²SCAN's first supercell. The median of those falls was 0.4 eV (17% of the gap), and the largest 1.9 eV. Counting unstable charges too, 27 of 424 states fell by over 0.1 eV. This record's values include no such further random structures.", "To scale any error here, 0.1 eV is 8.8% of this crystal's gap in HSE06. The tests and other runs of ours that the methods' notes cite mostly used earlier builds of the programs."], "on r²SCAN": ["Aligned by the mean electrostatic potential, HSE06's valence-band top lies 0.26 eV below r²SCAN's, and its conduction-band bottom 0.09 eV above r²SCAN's, whose gap is 0.79 eV with the supercell's settings. Unless it is said below, a deep level stays put while those edges move, so its depth changes by that edge's shift.", "With r²SCAN, VASP also relaxed the states that are stable or nearly so in a larger supercell, of 128 atoms whose images lie 15.4 Å apart, and corrected them likewise. That changed their energies by +0.32 eV at +1. In that cell they and the perfect crystal were last relaxed with four k-points in place of one, which by itself changed their energies by up to 0.21 eV. The results include those changes, while the structures are the first cell's. Any other charge takes the change of the nearest one that was repeated. Counting from the valence-band top, the first cell alone gave (+1/0) shallow, about 0.027 eV from the conduction-band bottom by a hydrogen-like model. A still larger cell might move the formation energy by up to as much again, either way.", "The level (+1/0) is shallow: no deeper state of its electron was found by a search that began in PBEsol, and a hydrogen-like model with a calculated band mass of 0.28 free-electron masses binds it by roughly 0.027 eV.", "At a charge of +1, it has 2 Si at 2.11 to 2.19 Å, and 2 Si atoms have moved 0.7 to 0.8 Å away from it.", "From its element at 0 K, whatever else that would form, it costs 1.80 eV less.", "With the Fermi level at the valence-band top, the formation energy is 6.61 eV at a charge of −1. By these runs that charge is never stable, and in a larger cell the defect may not keep it.", "Cl₂ is taken as no richer than at 1000 K and 1 bar, and all else is at 0 K.", "The chemical potentials rest on energies at 0 K in r²SCAN, by our DFT code, of the elements, the host and any competing phases, each relaxed within its symmetry and searched for lower magnetic states in small cells. Those phases were picked from lists of known and predicted crystals by earlier calculations and learned potentials' estimates, so one may have been missed. Unmeasured cells that seem to be only the host with a little of the guest weren't counted.", "The potentials depend on a compound that is made of molecules, and is counted as a solid at 0 K. If it's a gas in a real growth, the defect's cost could differ by an eV or more."], "on HSE06": ["Our DFT code then relaxed the perfect cell and four of the defect's structures in HSE06, on the same lattice. The perfect cell's atoms hardly moved. The valence-band top is the perfect cell's highest level, moved by HSE06's step from its k-point to the true top, and the gap of 1.1 eV is HSE06's by our DFT code.", "At each structure's end our DFT code searched for a lower electronic state, with the net spin free. The atoms were held in that search, so it can miss a state that is lower only once they have moved. For the states that count it found none more than 0.03 eV lower.", "With r²SCAN, VASP also relaxed the states that are stable or nearly so in a larger supercell, of 128 atoms whose images lie 15.4 Å apart, and corrected them likewise. That changed their energies by +0.32 eV at +1. In that cell they and the perfect crystal were last relaxed with four k-points in place of one, which by itself changed their energies by up to 0.21 eV. HSE06 wasn't run in that cell, and its energies at those charges are given the same changes. Any other charge takes the change of the nearest one that was repeated.", "As the Fermi level rises through the gap, the defect's charge goes from +1 to 0. (+1/0) is shallow: no deeper state of its electron was found, and a hydrogen-like model with a calculated band mass of 0.28 free-electron masses binds it by roughly 0.027 eV. No negative state was found to be stable in the gap (though the crossing (+1/−1) lies only 0.42 eV inside the conduction band).", "Counting from the valence-band top, the study from r²SCAN's energies, in the same gap, has (+1/0) shallow, about 0.027 eV from the conduction-band bottom by a hydrogen-like model.", "At a charge of +1, it has 2 Si at 2.10 to 2.18 Å, and 2 Si atoms have moved 0.7 to 0.8 Å away from it.", "The defect's own relaxation in HSE06 gained 0.01 eV at +1, 0.02 eV at 0 and 0.00 eV at −1.", "These further numbers aren't settled. Another state at a charge of 0 isn't counted, since some of the charge is in a band. If it is counted, then by HSE06's own states, at +1, 0 and −1, (+1/0) lies 0.22 eV inside the conduction band. The energy of so spread an electron depends on the cell. At its one k-point, the perfect crystal's lowest empty level lies 0.43 eV above the conduction-band bottom, and the electron gains up to 0.12 eV by exchange with itself.", "A shallow level's depth isn't the hybrid's own, since the model takes the mass and permittivity that the study in r²SCAN used."], "on DD-RSH-CAM": ["Our DFT code then relaxed the perfect cell and four of the defect's structures in DD-RSH-CAM, on the same lattice. The perfect cell's atoms hardly moved. The valence-band top is the perfect cell's highest level, moved by DD-RSH-CAM's step from its k-point to the true top, and the gap of 1.1 eV is DD-RSH-CAM's by our DFT code. DD-RSH-CAM's share of exact exchange falls from 100% at short range to 8% at long range, which is the inverse of the crystal's electronic permittivity, and is half way between at 0.4 Å.", "At each structure's end our DFT code searched for a lower electronic state, with the net spin free. The atoms were held in that search, so it can miss a state that is lower only once they have moved. For the states that count it found none more than 0.03 eV lower.", "With r²SCAN, VASP also relaxed the states that are stable or nearly so in a larger supercell, of 128 atoms whose images lie 15.4 Å apart, and corrected them likewise. That changed their energies by +0.32 eV at +1. In that cell they and the perfect crystal were last relaxed with four k-points in place of one, which by itself changed their energies by up to 0.21 eV. DD-RSH-CAM wasn't run in that cell, and its energies at those charges are given the same changes. Any other charge takes the change of the nearest one that was repeated.", "As the Fermi level rises through the gap, the defect's charge goes from +1 to 0. (+1/0) is shallow: no deeper state of its electron was found, and a hydrogen-like model with a calculated band mass of 0.28 free-electron masses binds it by roughly 0.027 eV. No negative state was found to be stable in the gap (though the crossing (+1/−1) lies only 0.44 eV inside the conduction band).", "Counting from the valence-band top, the study from r²SCAN's energies, in HSE06's gap of 1.1 eV, has (+1/0) shallow, about 0.027 eV from the conduction-band bottom by a hydrogen-like model.", "At a charge of +1, it has 2 Si at 2.10 to 2.18 Å, and 2 Si atoms have moved 0.7 to 0.8 Å away from it.", "The defect's own relaxation in DD-RSH-CAM gained 0.01 eV at +1, 0.01 eV at 0 and 0.00 eV at −1.", "These further numbers aren't settled. Another state at a charge of 0 isn't counted, since some of the charge is in a band. If it is counted, then by DD-RSH-CAM's own states, at +1, 0 and −1, (+1/0) lies 0.17 eV inside the conduction band. The energy of so spread an electron depends on the cell. At its one k-point, the perfect crystal's lowest empty level lies 0.42 eV above the conduction-band bottom, and the electron gains up to 0.16 eV by exchange with itself.", "A shallow level's depth isn't the hybrid's own, since the model takes the mass and permittivity that the study in r²SCAN used."]}, "run_times": ["HSE06 single point, with a search for lower states, in our DFT code (54 atoms): 11 s on one H100.", "HSE06 relaxation, with a search for lower states, in our DFT code (54 atoms): 13 s on one H200.", "HSE06 band edges of the host in our DFT code (2 atoms): 5 s on 16 vCPUs (AMD EPYC).", "HSE06 relaxation, with a search for lower states, in our DFT code, 4 runs (55 atoms): 181 to 635 s each on 8 vCPUs (Intel Xeon).", "DD-RSH-CAM single point, with a search for lower states, in our DFT code (54 atoms): 13 s on one H200.", "DD-RSH-CAM relaxation, with a search for lower states, in our DFT code (54 atoms): 10 s on one H100.", "DD-RSH-CAM band edges of the host in our DFT code (2 atoms): 6 s on 16 vCPUs (AMD EPYC).", "DD-RSH-CAM relaxation, with a search for lower states, in our DFT code, 4 runs (55 atoms): 181 to 289 s each on 8 vCPUs (Intel Xeon).", "HSE06 single point of a reference in our DFT code (2 atoms): 5 s on 8 vCPUs (AMD EPYC).", "r²SCAN single point, with a search for lower states, in our DFT code, 2 runs (54 to 55 atoms): 36 to 40 s each on 8 vCPUs (AMD EPYC, Intel Xeon).", "r²SCAN single point of a reference in our DFT code (2 atoms): 4 s on 8 vCPUs (AMD EPYC)."]}